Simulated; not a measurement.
{"formula": "BiCdF6", "space_group": "P-31c", "property": "effective masses", "method": {"name": "r²SCAN without spin–orbit coupling or phonons, as the bare bands' conductivity masses, averaged over each edge's carriers at 300 K", "program": "The DFT code and BoltzTraP2 26.3.1", "known_error": "Our tests don't cover masses that fail their checks, or that are from a gap under 0.1 eV."}, "notes": ["The remaining notes are on the crystal's structure and ground state.", "r²SCAN can choose the wrong magnetic order, or give one to a crystal that really has none."], "caution": "Some of these results are doubtful; see the notes after them.", "structure": {"cell": {"a": 5.387, "c": 10.511}, "sites": [["Bi", "2b", 0, 0, 0], ["Cd", "2c", "1/3", "2/3", 0.25], ["F", "12i", 0.0222, 0.3294, 0.1209]], "relaxed_in": "r²SCAN", "starting_structure": "a calculated one from the Alexandria database"}, "values": {"electron_mass_mₑ": null, "hole_mass_mₑ": null}, "ground_state": {"method": "r²SCAN", "program": "dft", "energy_above_hull_meV_per_atom": 73, "magnetic_order": "antiferromagnetic", "kind_of_order_is_decided_in_this_method": false}, "notes_on_the_results": {"notes": ["Carrier masses, by BoltzTraP2 on the DFT code's bands in r²SCAN without spin–orbit coupling, whose gap is 0.06 eV. They are averaged over the carriers in all of a band edge's valleys at 300 K, with one relaxation time, and over magnetic domains. The figures in these notes are only a guide, and aren't given as values.", "Electrons: 2.40 mₑ in the ab plane and 1.26 along c, with a harmonic mean of 1.85. Their density-of-states mass, with all bands and valleys, is 4.11 mₑ. At the edge's own wavevector, the next band of its spin lies 0.39 eV higher. Among the states within 0.1 eV of the edge, that vertical distance falls to zero.", "Holes: 1.26 mₑ in the ab plane and 1.27 along c, with a harmonic mean of 1.26. Their density-of-states mass, with all bands and valleys, is 1.42 mₑ. At the edge's own wavevector, the next band of its spin lies 0.43 eV lower. Among the states within 0.1 eV of the edge, that vertical distance falls to about 0.21 eV.", "The magnetic cell is twice as large as the crystal's primitive cell. That folds the bands, so the next band can be the same one, brought from another wavevector.", "With a gap under 0.1 eV the masses are unsure, since a slight error in the levels could close it, or change a light mass greatly.", "The remaining notes are on the crystal's structure and ground state.", "The magnetic order is undecided, since the lowest states are too close to rank with confidence.", "The ground state's band edges weren't searched for again with spin–orbit coupling, so its gap with that may be too wide.", "In r²SCAN, a gap as narrow as this crystal's is often half the real one, or less.", "By the formula's charges, its Bi has a partly filled s shell, so in the real crystal those ions may split into two valences, and have no moments. In our tests the lowest forms of BaBiO₃, SrBiO₃ and BiO₂ had two Bi sites and no moments."]}, "run_times": {"this_property": ["r²SCAN single point with band energies, 7 runs (32 atoms, 250 k-points, spin-polarised): from 68 s (bands at 36 k-points) to 5.7 min (bands at 320 k-points) on 16 vCPUs, summing to 19 min.", "BoltzTraP2, band interpolation and Boltzmann transport (32 atoms, 8 bands, 604 irreducible k-points): 13 s on 4 vCPUs (AMD EPYC).", "Together these used 5.0 vCPU-hours."]}}